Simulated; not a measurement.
{"formula": "CaAg5In7", "space_group": "Imm2", "property": "orbital make-up of the electronic states", "method": {"name": "r²SCAN, with Löwdin's projections of the states", "program": "our DFT code", "known_error": "In our tests on 61 crystals, our DFT code and VASP agreed within 0.05 eV on a centre and 1 point on a share nine times in ten, but another choice of orbitals often changes a share by 10 to 60% of itself, and typically moves a centre by 0.1 eV, or by 0.3 for an early metal's d and 0.7 for a metal's p."}, "notes": ["Our DFT code projects the states on free atoms' orbitals, made orthogonal by Löwdin's method, and our own script averages over energy, so counts and shares are approximate.", "A shell's centre is the mean energy of the middle 80% of its filled states, over all its element's atoms, and its marks are the means around their 10% and 90% points. Its count includes its share of the bonds, so a formally empty shell has one too.", "Energies are from the Fermi level, and states are counted down to −12 eV, or −17 for In 5s and In 5p. A shell may have gaps between its marks, so its centre is a mean and needn't be a level. Weight in a distant band can pull a mark far out, and the centre too.", "Densities of states are of both spins, and are converged to about 5%, except beside narrow peaks and in dips. Those at the Fermi level are averaged over about 0.1 eV, so beside a steep edge they take in its tail.", "The rest of the states lies in shells that aren't named, such as most elements' outer s, or in no orbital, as between the atoms. Most metals' empty p shells aren't projected on, so their neighbours' counts and shares take in part of that weight.", "The empty d shell of Ca is projected on for the shares, and not for the counts.", "The d shell of Ca is wide enough to take in part of the neighbours' states, so its weight at the Fermi level can be too high.", "These states are calculated without spin–orbit coupling, which would split In 5p."], "values": {"filled_shells": {"Ag 4d": {"electrons_per_atom": 9.8, "centre_eV": -5.38, "lower_mark_eV": -6.4, "upper_mark_eV": -4.3}, "In 5s": {"electrons_per_atom": 1.3, "centre_eV": -5.54, "lower_mark_eV": -8.8, "upper_mark_eV": -1.3}, "In 5p": {"electrons_per_atom": 2.3, "centre_eV": -3.36, "lower_mark_eV": -7.4, "upper_mark_eV": -0.6}}, "states_at_the_fermi_level_per_eV_per_atom": 0.29, "mean_states_per_eV_per_atom_in_ranges_from_the_fermi_level": {"−1.5 to 0 eV": 0.34, "−0.3 to 0 eV": 0.31, "0 to 0.3 eV": 0.28, "0 to 1.5 eV": 0.32}, "shares_at_the_fermi_level_percent": {"In 5p": 53, "In 5s": 20, "Ca 3d": 9, "Ag 4d": 6, "the rest": 12}, "states_at_the_fermi_level_per_eV_per_atom_of_its_element": {"Ca 3d": 0.33, "Ag 4d": 0.045, "In 5s": 0.11, "In 5p": 0.29}}, "structure": {"cell": {"a": 5.849, "b": 9.913, "c": 9.801}, "sites": [["Ca", "2a", 0, 0, 0], ["Ag", "2b", 0, 0.5, 0.2741], ["Ag", "8e", 0.2482, 0.2492, 0.7485], ["In", "2a", 0, 0, 0.3503], ["In", "2a", 0, 0, 0.6554], ["In", "2b", 0, 0.5, 0.729], ["In", "4d", 0, 0.301, 0.4928], ["In", "4d", 0, 0.3436, 0.0075]], "relaxed_in": "r²SCAN", "starting_structure": "a calculated one from the Alexandria database"}, "ground_state": {"method": "r²SCAN", "program": "our DFT code", "energy_above_hull_meV_per_atom": 20, "magnetic_order": "none"}, "notes_on_the_results": {"notes": ["Within 1.5 eV of the Fermi level the density of states, per eV and atom and averaged over about 0.1 eV, is highest (0.41) at −1.20 eV. Within 1.5 eV of the Fermi level it is lowest (0.27) at +0.15 eV."]}, "run_times": {"this_property": ["Our DFT code, r²SCAN single point with density of states, 2 runs (13 atoms, 7×7×7 k-mesh, 13×13×13 k-mesh for the density of states): 2.3 to 2.4 min each on 16 vCPUs (AMD EPYC).", "Of these, the runs added for the analysis of the shells (methods run: r²SCAN) used 38 vCPU-minutes.", "Of these, the runs added for the analysis of the Fermi level (methods run: r²SCAN) used 37 vCPU-minutes.", "A calculation may also rest on runs that weren't added for it."]}}